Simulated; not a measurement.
{"formula": "Co2MnTe6", "space_group": "C2/m", "property": "relaxed structure and formation energy", "method": {"name": "r²SCAN+rVV10", "program": "dft", "known_error": "On layered crystals in our tests, it missed measured formation enthalpies by 0.08 eV per atom and volumes by 1.9% on average. Its competing phases and elements may have used any of our builds. Put on one zero, their energies agreed within 0.13 meV per atom in nine of ten, but about one magnetic run in fifty ended in another state."}, "notes": ["DFT took every step of the relaxation. No distortion of lower symmetry was looked for, except any that an order of spins or orbitals brings, so the crystal may be unstable against one.", "The values with spin–orbit coupling rest on a further run, with no atom moved and the spins started along c. All the others leave it out.", "The hull is built from a list of measured and predicted phases of these elements, in the same method. Most of those were relaxed by a learned potential and then loosely by DFT, which in a few left the potential's cell as it was.", "In our tests the cohesive energies of 22 transition metals missed by 0.4 eV per atom on average, and a compound carries its elements' errors in proportion.", "The states at the Fermi level are averaged over about 0.1 eV.", "A label such as Te1 counts that element's sites, in the structure's order.", "Our list of phases has no other structure of this formula, so none was compared.", "r²SCAN+rVV10 can give a metal moments that are too large, or that the real one lacks, and can choose the wrong order."], "caution": "Some of these results are doubtful; see the notes after them.", "structure": {"cell": {"a": 12.409, "b": 3.74, "c": 10.569, "beta": 115.77}, "sites": [["Co", "4i", 0.3373, 0, 0.6696], ["Mn", "2a", 0, 0, 0], ["Te", "4i", 0.0088, 0, 0.2577], ["Te", "4i", 0.3175, 0, 0.4205], ["Te", "4i", 0.3309, 0, 0.9069]], "relaxed_in": "r²SCAN+rVV10", "before_relaxation": {"source": "a calculated one from the Alexandria database", "space_group": "C2/m", "cell": {"a": 12.695, "b": 3.75, "c": 10.604, "beta": 116.29}, "sites": [["Co", "4i", 0.3397, 0, 0.6729], ["Mn", "2a", 0, 0, 0], ["Te", "4i", 0.0079, 0, 0.2554], ["Te", "4i", 0.3131, 0, 0.4194], ["Te", "4i", 0.3342, 0, 0.9112]]}}, "values": {"formation_energy_eV_per_atom": -0.221, "energy_above_hull_meV_per_atom": 44, "cohesive_energy_eV_per_atom": 3.38, "band_gap_eV": 0.0, "states_at_fermi_level_per_eV_per_atom": 0.34, "unenhanced_sommerfeld_coefficient_mJ_per_K2_per_mol_of_atoms": 0.8, "density_g_per_cm3": 7.06, "volume_Å3_per_atom": 24.54, "magnetic_order": "ferromagnetic", "kind_of_order_is_decided_in_this_method": false, "net_moment_μB_per_formula_unit": 2.76, "formation_energy_with_spin_orbit_eV_per_atom": -0.222, "band_gap_with_spin_orbit_eV": 0.0, "states_at_fermi_level_with_spin_orbit_per_eV_per_atom": 0.35, "dimensions_of_bonding": 2, "is_polar": false, "nearest_neighbours_Å": {"Co–Te": 2.54, "Mn–Te": 2.66}, "neighbours": {"Co": "6 Te (4 at 2.54 and 2 at 2.55 Å) [CoTe₆ octahedron, angles 84 to 95°]", "Mn": "6 Te (4 at 2.66 and 2 at 2.68 Å) [MnTe₆ octahedron, angles 87 to 93°]", "Te1": "2 Co at 2.54 Å and 1 Mn at 2.68 Å", "Te2": "3 Co (1 at 2.54 and 2 at 2.55 Å)", "Te3": "1 Co at 2.54 Å and 2 Mn at 2.66 Å"}, "shortest_distances_of_other_pairs_Å": {"Co–Mn": 3.69, "Co–Co": 3.74, "Mn–Mn": 3.74}, "lowest_mixture_of_other_formulas": [{"formula": "CoTe2", "space_group": "Pnnm", "share_of_atoms": 0.667, "formation_energy_eV_per_atom": -0.192, "structure_is_from": "the Materials Project"}, {"formula": "MnTe2", "space_group": "P-3m1", "share_of_atoms": 0.333, "formation_energy_eV_per_atom": -0.41, "structure_is_by_analogy": true}], "energy_above_that_mixture_meV_per_atom": 44, "lower_form_from_a_second_start": {"space_group": "C2/m", "cell": {"a": 13.193, "b": 3.806, "c": 8.678, "beta": 100.43}, "sites": [["Co", "4i", 0.3353, 0, 0.6652], ["Mn", "2a", 0, 0, 0], ["Te", "4i", 0.0339, 0, 0.3165], ["Te", "4i", 0.2957, 0, 0.369], ["Te", "4i", 0.3569, 0, 0.9643]]}}, "notes_on_the_results": {"notes": ["A second start reached a lower form with another magnetic state, so the kind of order isn't decided.", "Through its 6 Te, Co shares edges with 4 Co and 2 Mn. Through its 6 Te, Mn shares edges with 4 Co and 2 Mn.", "The strongest bonds, judged by their lengths, form layers, and the shortest contact between those is Te–Te at 3.80 Å.", "Started from a learned potential's guess instead, DFT relaxes the crystal into another form, with space group C2/m and 23.81 Å³ per atom, which is 14 meV per atom lower, and which the energy above the hull doesn't count. That form is antiferromagnetic, with moments of up to 3.47 μB within atomic spheres.", "Neighbours in that form: Co has 6 Te (1 at 2.53, 4 at 2.55 and 1 at 2.56 Å) [CoTe₆ octahedron, angles 83 to 96°]. Mn has 6 Te (4 at 2.66 and 2 at 2.70 Å) [MnTe₆ octahedron, angles 84 to 96°]. Te1 has 2 Co at 2.55 Å and 1 Mn at 2.70 Å. Te2 has 3 Co (1 at 2.53 and 2 at 2.55 Å). Te3 has 1 Co at 2.56 Å and 2 Mn at 2.66 Å. The shortest Co–Co distance is 3.81 Å, Mn–Mn 3.81 Å and Co–Mn 3.81 Å.", "In that form the strongest bonds, judged by their lengths, form layers, and the shortest contact between those is Te–Te at 3.46 Å.", "The other values and the later notes are of the crystal, and not of that form.", "The formation energy is relative to ferromagnetic fcc Co (lower in r²SCAN+rVV10 than its usual form), antiferromagnetic δ-Mn (lower in r²SCAN+rVV10 than its usual form) and trigonal Te.", "The MnTe₂ in the mixture lies 5 meV per atom below a measured form, which is in space group Pa-3 (COD 1011352).", "The relaxed crystal is itself among the listed phases, one from Alexandria.", "The magnetic order is undecided, since the lowest states are too close to rank with confidence."]}, "run_times": {"relaxation_and_ground_state": ["The learned potential PET-OMat, first guess at the structure, which DFT may not use (9 atoms): 14 s on 4 vCPUs (Intel Xeon).", "r²SCAN+rVV10 single point, 2 runs (9 atoms, spin-polarised): 19 s (48 k-points) and 19 s (36 k-points) on 4 vCPUs (AMD EPYC).", "r²SCAN+rVV10 single point, 36 runs (spin-polarised, light settings): from 10 s (9 atoms, 270 k-points) to 82 s (36 atoms, 72 k-points) on 16 vCPUs, summing to 14 min.", "r²SCAN+rVV10 relaxation, 13 runs (spin-polarised): from 13 s (9 atoms, 80 k-points, 4 steps) to 6.3 min (36 atoms, 160 k-points, 5 steps) on 16 vCPUs (AMD EPYC), summing to 16 min.", "r²SCAN+rVV10 single point with band energies (9 atoms, 640 k-points, bands at 282 k-points, spin-polarised): 47 s on 16 vCPUs (AMD EPYC).", "r²SCAN+rVV10 single point with density of states (9 atoms, 108 k-points, 864-point k-mesh for the density of states, spin-polarised): 28 s on 16 vCPUs (Intel Xeon).", "r²SCAN+rVV10+SOC single point with density of states (9 atoms, 108 k-points, 864-point k-mesh for the density of states): 70 s on 16 vCPUs (AMD EPYC).", "Together these used 8.7 vCPU-hours."]}}